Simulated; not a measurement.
{"formula": "TlC4O2F2", "space_group": "P-1", "property": "relaxed structure and formation energy", "method": {"name": "r²SCAN", "program": "our DFT code", "known_error": "On oxides and halides in our tests, it missed measured formation enthalpies by 0.07 eV per atom and volumes by 1% on average. Its competing phases and elements may have used any of our builds. Put on one zero, their energies agreed within 0.13 meV per atom in nine of ten, but about one magnetic run in fifty ended in another state."}, "notes": ["A learned potential took the relaxation's first steps, and DFT finished it. No distortion of lower symmetry was looked for, except any that an order of spins or orbitals brings, so the crystal may be unstable against one.", "The values with spin–orbit coupling rest on a further run, with no atom moved. All the others leave it out. In our tests on six compounds, our DFT code and VASP differed by 0.01 eV per atom on average in the coupling's effect on the formation energy.", "The hull is built from a list of measured and predicted phases of these elements, in the same method. Most of those were relaxed by a learned potential and then loosely by DFT, which in a few left the potential's cell as it was.", "Without spin–orbit coupling, which lowers free atoms of Tl, Pb, Bi and Po, the cohesive energy is too high.", "A label such as C1 counts that element's sites, in the structure's order.", "The formation energy is relative to hcp Tl, graphite, O₂ molecules and F₂ molecules.", "Our list of phases has no other structure of this formula, so none was compared.", "The gap in r²SCAN is typically 20 to 30% too narrow, by our tests."], "structure": {"cell": {"a": 3.692, "b": 6.804, "c": 10.156, "alpha": 106.77, "beta": 93.74, "gamma": 92.96}, "sites": [["Tl", "2i", 0.1755, 0.2871, 0.0914], ["C", "2i", 0.3844, 0.8856, 0.5819], ["C", "2i", 0.4, 0.7943, 0.4417], ["C", "2i", 0.4643, 0.1912, 0.7979], ["C", "2i", 0.484, 0.0934, 0.6446], ["O", "2i", 0.3353, 0.3637, 0.8352], ["O", "2i", 0.4247, 0.9088, 0.1226], ["F", "2i", 0.2568, 0.7672, 0.656], ["F", "2i", 0.288, 0.5954, 0.3912]], "relaxed_in": "r²SCAN", "before_relaxation": {"source": "a measured one from the Crystallography Open Database", "space_group": "P-1", "cell": {"a": 3.718, "b": 6.76, "c": 10.202, "alpha": 106.78, "beta": 92.74, "gamma": 92.82}, "sites": [["Tl", "2i", 0.1516, 0.2874, 0.0926], ["C", "2i", 0.379, 0.8857, 0.5813], ["C", "2i", 0.399, 0.7932, 0.441], ["C", "2i", 0.46, 0.1859, 0.799], ["C", "2i", 0.483, 0.0927, 0.6441], ["O", "2i", 0.336, 0.3638, 0.8362], ["O", "2i", 0.433, 0.9141, 0.1256], ["F", "2i", 0.247, 0.7639, 0.6527], ["F", "2i", 0.276, 0.5971, 0.3898]]}}, "values": {"formation_energy_eV_per_atom": -0.888, "energy_above_hull_meV_per_atom": 264, "cohesive_energy_eV_per_atom": 5.33, "band_gap_eV": 3.15, "gap_is_direct": false, "least_direct_gap_eV": 3.36, "density_g_per_cm3": 4.4, "volume_Å3_per_atom": 13.51, "magnetic_order": "none", "formation_energy_with_spin_orbit_eV_per_atom": -0.867, "band_gap_with_spin_orbit_eV": 3.1, "least_direct_gap_with_spin_orbit_eV": 3.3, "dimensions_of_bonding": 3, "is_polar": false, "nearest_neighbours_Å": {"C–O": 1.25, "C–F": 1.33, "C–C": 1.39, "Tl–O": 2.76}, "neighbours": {"Tl": "6 O at 2.76 to 3.06 Å", "C1 and C2": "1 F at 1.33 to 1.34 Å and 2 C at 1.39 Å", "C3": "2 O at 1.25 and 1.26 Å (125° apart) and 1 C at 1.51 Å", "C4": "3 C (2 at 1.39 and 1 at 1.51 Å)", "O1 and O2": "1 C at 1.25 to 1.26 Å and 3 Tl at 2.76 to 3.06 Å", "F1 and F2": "1 C at 1.33 to 1.34 Å"}, "shortest_distances_of_other_pairs_Å": {"Tl–C": 3.13, "Tl–F": 3.15, "Tl–Tl": 3.69}, "lowest_mixture_of_other_formulas": [{"formula": "CO2", "space_group": "Pa-3", "share_of_atoms": 0.333, "formation_energy_eV_per_atom": -1.365, "structure_is_from": "the Materials Project"}, {"formula": "C", "share_of_atoms": 0.306}, {"formula": "TlF", "space_group": "Pbcm", "share_of_atoms": 0.222, "formation_energy_eV_per_atom": -1.882, "structure_is_from": "the Materials Project"}, {"formula": "CF4", "space_group": "C2/c", "share_of_atoms": 0.139, "formation_energy_eV_per_atom": -2.006, "structure_is_from": "the Materials Project"}], "energy_above_that_mixture_meV_per_atom": 264}, "measured": ["Measured at an unlisted temperature: a = 3.718 Å, b = 6.760 Å, c = 10.202 Å, α = 106.78°, β = 92.74° and γ = 92.82° (Seidel et al., Crystal Growth & Design, 2011; COD 4501251). The relaxed volume is 0.7% smaller. In the measured cell, the relaxed fractional coordinates put every atom within 0.09 Å of its measured place.", "Measured: volume 13.59 Å³/atom (293 K, diffraction)."], "notes_on_the_results": {"notes": ["Through its 6 O, Tl shares edges with 6 Tl. That count leaves out C and F.", "The relaxed crystal is itself among the listed phases, and the Materials Project or the COD lists a sample in its space group.", "No moments survive from a start with parallel spins.", "The band gap is indirect, from the zone-boundary point k = (0, 0.5, −0.5) to the zone-boundary point k = (0.5, −0.5, 0). The least direct gap lies at a point near k = (−0.5, 0.37, 0.16). Here k is in the reciprocal axes of the conventional cell."]}, "run_times": {"relaxation_and_ground_state": ["Our DFT code, r²SCAN single point (18 atoms, 36 k-points, spin-polarised): 6 s on 16 vCPUs (AMD EPYC).", "Our DFT code, r²SCAN single point (18 atoms, 30 k-points): 8 s on 4 vCPUs (AMD EPYC).", "Our DFT code, r²SCAN relaxation, 2 runs (18 atoms): 8 s (36 k-points, 11 steps) and 14 s (180 k-points, 2 steps) on 16 vCPUs (AMD EPYC).", "Our DFT code, r²SCAN single point with band energies, 3 runs (18 atoms, 36 k-points): from 6 s (bands at 59 k-points) to 9 s (bands at 154 k-points) on 16 vCPUs (AMD EPYC), summing to 23 s.", "Our DFT code, r²SCAN+SOC single point with band energies (18 atoms, 30 k-points, bands at 14 k-points): 14 s on 16 vCPUs (AMD EPYC).", "Together these used 18 vCPU-minutes."]}}